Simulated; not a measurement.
{"material": "amorphous Ca₂La₂O₅ on Si", "family": "amorphous insulators on silicon, germanium and other cubic channels", "design": {"channel": "Si", "host": "La", "guest": "Ca", "share": 0.5, "nitrogen": 0}, "what": "one periodic stack of amorphous Ca₂La₂O₅ and Si(001), with two interfaces", "formula": "Ca24La24O76Si88", "method": "A stack is periodic, with two abrupt interfaces on Si(001), and has no native oxide, interlayer, hydrogen or fixed charge. The insulator has just enough extra anions to take the electrons of the faces' cut bonds. The insulator was melted and quenched between the faces by the learned potential PET-MAD, with every mass set to 25 u, under restraints that keep the channel whole, its back bonds free of anions, the anions apart and the film unpolarised. Then r²SCAN relaxed it for up to about eight steps at one k-point, with the channel's inner planes held, and lined up the two sides by the potentials at their atoms. The insulator's edges are medians over 6 cells of the glass alone, which PET-MAD quenched and r²SCAN relaxed. They are from PBE0 with 1/ε∞ of exact exchange, in one snapshot of PET-MAD's zero-point and 300 K vibrations. The channel's edges are HSE06's at r²SCAN's lattice, with the valence edge raised as spin–orbit coupling raises r²SCAN's. The code is our DFT code, but for the channel's lattice and spin–orbit shift and the glass's ε∞, which are VASP's.", "check_against_measurements": {"summary": "This method failed its check, against internal photoemission from one group on 12 channels and photoemission from seven groups on silicon. Between channels, a change in the insulator's conduction edge over the channel's valence edge was 0.68 eV off (root mean square), where 0.5 was allowed and predicting no change gives 0.70. A change of insulator was 0.69 eV off for electrons, against 0.64, and 0.87 for holes, against 0.92. Without silica, both were about twice as far off as predicting no change. Against internal photoemission, the conduction edges of insulators other than silica lay 0.5 eV too low on silicon, on average, and 0.5 eV too high on germanium. Barriers for holes were 0.7 eV too high on average, and Al₂O₃'s and HfO₂'s on silicon 0.9 to 2.3 eV too high. Nine of the alloy channels weren't compared, SiGe among them. The channel's gap, which the barrier for electrons subtracts, is unchecked, as are the density, the permittivity and the bonds.", "properties": {}}, "caveats": ["The potential feels no long-range field, and it sets where the ions near the interface end up, and so the interface's dipole. Melting eight pairs again in r²SCAN moved their mean barriers by up to 0.7 eV, and the standard errors leave that out.", "A stack has a gap if r²SCAN gives it over 0.3 eV at its one k-point. The others are averaged in, and the mean is unsound if they are the majority.", "By our own rule, a cell is partly crystallised if its cations' strongest Bragg peak is over half a perfect crystal's. Glassy ones have 0.15 to 0.4 of it, and some lie between.", "The hybrid's gaps of these glasses can miss those of real films by about 2 eV either way. Silica's is 9.9 eV against a measured 8.9 (Afanas'ev and Stesmans, 2000)."], "against_photoemission": "This very pair wasn't compared. In the check's AlLaO₃ on Si, the insulator's conduction edge over the channel's valence edge is within 0.1 eV of one group's measured value, and the barrier for holes is 0.36 eV above what follows from that group's gap of the insulator. In the check's LaLuO₃ on Si, the insulator's conduction edge over the channel's valence edge is 0.12 eV below one group's measured value, and the barrier for holes is 0.21 eV above what follows from that group's gap of the insulator. In the check's LaScO₃ on Si, the insulator's conduction edge over the channel's valence edge is 0.18 eV below one group's measured value, and the barrier for holes is within 0.1 eV of what follows from that group's gap of the insulator. This design may miss by another amount.", "this_stack": {"electron_barrier_ev": 2.132, "hole_barrier_ev": 1.806, "r2scan_gap_at_one_k_point_ev": 1.23}, "mean_of_all_stacks": {"electron_barrier_ev": 1.718, "hole_barrier_ev": 2.22, "percent_with_a_gap": 100.0}, "partly_crystallised": false, "strongest_bragg_peak_of_the_cations": 0.33, "mean_atom_of_the_channel_faces": {"bonds_to_insulator_anions": 2.0, "bonds_to_insulator_cations": 0.0, "bonds_along_the_face": 0.0, "share_with_under_four_bonds": 0.0}, "largest_force_left_ev_angstrom": 0.376, "quench_ps": 13.8, "structure_from_learned_potential": {"lattice_angstrom": [[10.88, 0.0, 0.0], [0.0, 10.88, 0.0], [0.0, 0.0, 33.71]], "sites_fractional": [["Si", 0.9797, 0.973, 0.4073], ["Si", 0.2627, 0.2667, 0.4057], ["Si", 0.0137, 0.5128, 0.399], ["Si", 0.2165, 0.721, 0.409], ["Si", 0.5134, 0.0181, 0.4014], ["Si", 0.724, 0.2209, 0.4039], ["Si", 0.4712, 0.4727, 0.4048], ["Si", 0.7631, 0.7707, 0.3996], ["Si", 0.1279, 0.3728, 0.3622], ["Si", 0.3695, 0.1268, 0.3639], ["Si", 0.1222, 0.869, 0.3664], ["Si", 0.3662, 0.6214, 0.3655], ["Si", 0.6207, 0.3708, 0.365], ["Si", 0.8753, 0.1192, 0.3655], ["Si", 0.6225, 0.8786, 0.3606], ["Si", 0.8722, 0.6256, 0.3617], ["Si", 0.9979, 0.2474, 0.3239], ["Si", 0.2469, 0.9965, 0.3246], ["Si", 0.9999, 0.7505, 0.3226], ["Si", 0.2493, 0.4992, 0.322], ["Si", 0.4974, 0.2484, 0.3229], ["Si", 0.7517, 0.0018, 0.322], ["Si", 0.495, 0.7465, 0.3237], ["Si", 0.7461, 0.4966, 0.3236], ["Si", 0.125, 0.125, 0.2824], ["Si", 0.375, 0.375, 0.2824], ["Si", 0.125, 0.625, 0.2824], ["Si", 0.375, 0.875, 0.2824], ["Si", 0.625, 0.125, 0.2824], ["Si", 0.875, 0.375, 0.2824], ["Si", 0.625, 0.625, 0.2824], ["Si", 0.875, 0.875, 0.2824], ["Si", 0.0, 0.0, 0.2421], ["Si", 0.25, 0.25, 0.2421], ["Si", 0.0, 0.5, 0.2421], ["Si", 0.25, 0.75, 0.2421], ["Si", 0.5, 0.0, 0.2421], ["Si", 0.75, 0.25, 0.2421], ["Si", 0.5, 0.5, 0.2421], ["Si", 0.75, 0.75, 0.2421], ["Si", 0.125, 0.375, 0.2017], ["Si", 0.375, 0.125, 0.2017], ["Si", 0.125, 0.875, 0.2017], ["Si", 0.375, 0.625, 0.2017], ["Si", 0.625, 0.375, 0.2017], ["Si", 0.875, 0.125, 0.2017], ["Si", 0.625, 0.875, 0.2017], ["Si", 0.875, 0.625, 0.2017], ["Si", 0.0, 0.25, 0.1614], ["Si", 0.25, 0.0, 0.1614], ["Si", 0.0, 0.75, 0.1614], ["Si", 0.25, 0.5, 0.1614], ["Si", 0.5, 0.25, 0.1614], ["Si", 0.75, 0.0, 0.1614], ["Si", 0.5, 0.75, 0.1614], ["Si", 0.75, 0.5, 0.1614], ["Si", 0.125, 0.125, 0.121], ["Si", 0.375, 0.375, 0.121], ["Si", 0.125, 0.625, 0.121], ["Si", 0.375, 0.875, 0.121], ["Si", 0.625, 0.125, 0.121], ["Si", 0.875, 0.375, 0.121], ["Si", 0.625, 0.625, 0.121], ["Si", 0.875, 0.875, 0.121], ["Si", 0.0052, 0.9962, 0.0793], ["Si", 0.2559, 0.2457, 0.079], ["Si", 0.0013, 0.5013, 0.0793], ["Si", 0.2506, 0.7512, 0.0806], ["Si", 0.5021, 0.9981, 0.0811], ["Si", 0.754, 0.2477, 0.0815], ["Si", 0.5039, 0.4976, 0.0794], ["Si", 0.7526, 0.7475, 0.0785], ["Si", 0.1371, 0.3802, 0.0401], ["Si", 0.385, 0.1191, 0.0377], ["Si", 0.1334, 0.8752, 0.0365], ["Si", 0.3837, 0.6335, 0.0411], ["Si", 0.6321, 0.3682, 0.0396], ["Si", 0.8829, 0.128, 0.0408], ["Si", 0.6266, 0.8776, 0.0398], ["Si", 0.8777, 0.6239, 0.0352], ["Si", 0.9983, 0.2679, 0.0017], ["Si", 0.2868, 0.9743, 0.9953], ["Si", 0.0289, 0.73, 0.9954], ["Si", 0.2465, 0.5286, 0.001], ["Si", 0.5308, 0.2255, 0.998], ["Si", 0.7392, 0.0201, 0.0021], ["Si", 0.4925, 0.7667, 0.9977], ["Si", 0.7759, 0.4644, 0.9976], ["O", 0.8697, 0.8684, 0.4169], ["La", 0.5514, 0.4098, 0.7486], ["La", 0.7749, 0.7005, 0.9253], ["O", 0.9437, 0.0243, 0.7947], ["O", 0.8906, 0.3671, 0.9858], ["La", 0.0011, 0.5096, 0.8143], ["Ca", 0.6226, 0.1606, 0.4932], ["O", 0.1151, 0.9609, 0.8754], ["O", 0.5602, 0.697, 0.9621], ["O", 0.8912, 0.1446, 0.8965], ["Ca", 0.2296, 0.8664, 0.7145], ["Ca", 0.1317, 0.082, 0.8191], ["La", 0.9335, 0.7304, 0.7433], ["O", 0.3229, 0.1757, 0.8195], ["O", 0.0638, 0.7232, 0.8025], ["Ca", 0.2138, 0.4809, 0.7325], ["Ca", 0.0468, 0.5582, 0.6362], ["O", 0.6161, 0.1194, 0.4177], ["Ca", 0.2618, 0.296, 0.9384], ["O", 0.3314, 0.8835, 0.6544], ["La", 0.3887, 0.0907, 0.5804], ["O", 0.7348, 0.9937, 0.5139], ["O", 0.7702, 0.7638, 0.7959], ["O", 0.1116, 0.6139, 0.4207], ["O", 0.5394, 0.5785, 0.7893], ["O", 0.9508, 0.4411, 0.4358], ["O", 0.0117, 0.3833, 0.601], ["O", 0.7001, 0.326, 0.8678], ["O", 0.5386, 0.6818, 0.684], ["O", 0.0293, 0.877, 0.7052], ["Ca", 0.2327, 0.3495, 0.8442], ["La", 0.3926, 0.1238, 0.753], ["O", 0.1998, 0.2098, 0.4449], ["O", 0.8121, 0.4231, 0.7859], ["O", 0.4199, 0.6171, 0.5871], ["O", 0.8621, 0.6294, 0.4997], ["O", 0.619, 0.6416, 0.8825], ["La", 0.1534, 0.3319, 0.5579], ["O", 0.6741, 0.4361, 0.6081], ["Ca", 0.4876, 0.7449, 0.4398], ["Ca", 0.9844, 0.234, 0.4586], ["O", 0.993, 0.3346, 0.5154], ["O", 0.7409, 0.8639, 0.7121], ["O", 0.8008, 0.9593, 0.9628], ["Ca", 0.1565, 0.925, 0.612], ["O", 0.6804, 0.4101, 0.6946], ["La", 0.6989, 0.0244, 0.7553], ["O", 0.2836, 0.6787, 0.733], ["O", 0.3693, 0.3686, 0.4174], ["O", 0.4155, 0.1322, 0.5129], ["Ca", 0.1621, 0.6077, 0.9139], ["Ca", 0.2539, 0.2879, 0.6618], ["O", 0.9967, 0.7716, 0.9501], ["Ca", 0.8242, 0.8322, 0.4859], ["La", 0.9097, 0.3606, 0.9081], ["La", 0.5115, 0.4938, 0.9222], ["O", 0.0594, 0.2193, 0.9607], ["O", 0.4307, 0.2875, 0.6082], ["Ca", 0.3162, 0.9024, 0.9005], ["O", 0.6964, 0.729, 0.4407], ["Ca", 0.8228, 0.3628, 0.5683], ["O", 0.7275, 0.491, 0.9527], ["O", 0.6383, 0.1231, 0.9828], ["Ca", 0.0387, 0.533, 0.4902], ["La", 0.2738, 0.6982, 0.5505], ["O", 0.6615, 0.3693, 0.5193], ["Ca", 0.5999, 0.7292, 0.7472], ["La", 0.8868, 0.379, 0.7169], ["La", 0.7355, 0.4885, 0.4702], ["La", 0.6049, 0.838, 0.8388], ["Ca", 0.9336, 0.861, 0.8348], ["O", 0.1999, 0.5146, 0.5295], ["O", 0.8338, 0.1872, 0.741], ["O", 0.9579, 0.9736, 0.6147], ["La", 0.5601, 0.901, 0.6639], ["O", 0.2939, 0.7105, 0.8751], ["O", 0.0252, 0.0172, 0.4504], ["O", 0.5623, 0.0878, 0.702], ["O", 0.7106, 0.8198, 0.6219], ["La", 0.7016, 0.0554, 0.9057], ["O", 0.5665, 0.229, 0.7837], ["Ca", 0.8816, 0.8352, 0.6591], ["O", 0.5242, 0.538, 0.4443], ["O", 0.3851, 0.8645, 0.9801], ["La", 0.6196, 0.2535, 0.6455], ["O", 0.4995, 0.9861, 0.8832], ["O", 0.2077, 0.0293, 0.7546], ["O", 0.0141, 0.5246, 0.7449], ["O", 0.1169, 0.4122, 0.8993], ["O", 0.4583, 0.9534, 0.4409], ["O", 0.2629, 0.9272, 0.5428], ["O", 0.689, 0.0509, 0.833], ["O", 0.7709, 0.2633, 0.4474], ["La", 0.5109, 0.2003, 0.8499], ["La", 0.0194, 0.0088, 0.9317], ["Ca", 0.9892, 0.1801, 0.6304], ["O", 0.4732, 0.2866, 0.9591], ["La", 0.8344, 0.2151, 0.8152], ["O", 0.2761, 0.7699, 0.4503], ["O", 0.8904, 0.6273, 0.6745], ["O", 0.5701, 0.0501, 0.6112], ["O", 0.0328, 0.2882, 0.826], ["O", 0.3973, 0.3575, 0.8849], ["Ca", 0.0159, 0.0759, 0.7315], ["Ca", 0.7006, 0.5247, 0.8342], ["Ca", 0.6964, 0.5934, 0.6506], ["O", 0.1333, 0.6215, 0.9861], ["O", 0.3656, 0.32, 0.7218], ["O", 0.8856, 0.5601, 0.8773], ["O", 0.0545, 0.247, 0.6898], ["O", 0.3049, 0.4939, 0.958], ["O", 0.2376, 0.0274, 0.9532], ["Ca", 0.5175, 0.4396, 0.5692], ["O", 0.7825, 0.8667, 0.8845], ["O", 0.2196, 0.5008, 0.8018], ["La", 0.286, 0.6909, 0.8046], ["O", 0.7923, 0.1956, 0.6072], ["La", 0.7624, 0.992, 0.583], ["La", 0.3482, 0.6523, 0.6541], ["La", 0.2782, 0.0125, 0.4798], ["O", 0.5162, 0.8997, 0.7764], ["O", 0.1639, 0.7129, 0.607], ["O", 0.1898, 0.153, 0.6049], ["O", 0.2186, 0.4885, 0.6638]]}, "structure_after_r2scan": {"lattice_angstrom": [[10.88, 0.0, 0.0], [0.0, 10.88, 0.0], [0.0, 0.0, 33.71]], "sites_fractional": [["Si", 0.9775, 0.9755, 0.4076], ["Si", 0.26, 0.2721, 0.4053], ["Si", 0.0115, 0.5159, 0.3987], ["Si", 0.2146, 0.7229, 0.4092], ["Si", 0.5121, 0.0199, 0.4009], ["Si", 0.7216, 0.2233, 0.4033], ["Si", 0.4688, 0.475, 0.4046], ["Si", 0.7615, 0.7748, 0.4002], ["Si", 0.1256, 0.3762, 0.3617], ["Si", 0.3669, 0.1287, 0.364], ["Si", 0.1203, 0.8709, 0.3668], ["Si", 0.364, 0.6229, 0.3653], ["Si", 0.6187, 0.3732, 0.3647], ["Si", 0.8736, 0.1209, 0.3655], ["Si", 0.6218, 0.8809, 0.3603], ["Si", 0.8695, 0.6285, 0.362], ["Si", 0.9976, 0.2477, 0.3236], ["Si", 0.2464, 0.9966, 0.3245], ["Si", 0.9997, 0.751, 0.3227], ["Si", 0.249, 0.4997, 0.3216], ["Si", 0.4967, 0.2484, 0.3228], ["Si", 0.7522, 0.0022, 0.3217], ["Si", 0.4951, 0.7467, 0.3237], ["Si", 0.7459, 0.4973, 0.3234], ["Si", 0.125, 0.125, 0.2824], ["Si", 0.375, 0.375, 0.2824], ["Si", 0.125, 0.625, 0.2824], ["Si", 0.375, 0.875, 0.2824], ["Si", 0.625, 0.125, 0.2824], ["Si", 0.875, 0.375, 0.2824], ["Si", 0.625, 0.625, 0.2824], ["Si", 0.875, 0.875, 0.2824], ["Si", 0.0, 0.0, 0.2421], ["Si", 0.25, 0.25, 0.2421], ["Si", 0.0, 0.5, 0.2421], ["Si", 0.25, 0.75, 0.2421], ["Si", 0.5, 0.0, 0.2421], ["Si", 0.75, 0.25, 0.2421], ["Si", 0.5, 0.5, 0.2421], ["Si", 0.75, 0.75, 0.2421], ["Si", 0.125, 0.375, 0.2017], ["Si", 0.375, 0.125, 0.2017], ["Si", 0.125, 0.875, 0.2017], ["Si", 0.375, 0.625, 0.2017], ["Si", 0.625, 0.375, 0.2017], ["Si", 0.875, 0.125, 0.2017], ["Si", 0.625, 0.875, 0.2017], ["Si", 0.875, 0.625, 0.2017], ["Si", 0.0, 0.25, 0.1614], ["Si", 0.25, 0.0, 0.1614], ["Si", 0.0, 0.75, 0.1614], ["Si", 0.25, 0.5, 0.1614], ["Si", 0.5, 0.25, 0.1614], ["Si", 0.75, 0.0, 0.1614], ["Si", 0.5, 0.75, 0.1614], ["Si", 0.75, 0.5, 0.1614], ["Si", 0.125, 0.125, 0.121], ["Si", 0.375, 0.375, 0.121], ["Si", 0.125, 0.625, 0.121], ["Si", 0.375, 0.875, 0.121], ["Si", 0.625, 0.125, 0.121], ["Si", 0.875, 0.375, 0.121], ["Si", 0.625, 0.625, 0.121], ["Si", 0.875, 0.875, 0.121], ["Si", 0.0037, 0.9977, 0.0799], ["Si", 0.2548, 0.2462, 0.0797], ["Si", 0.0013, 0.5008, 0.0796], ["Si", 0.25, 0.7513, 0.0814], ["Si", 0.5022, 0.9978, 0.0815], ["Si", 0.7532, 0.2484, 0.0816], ["Si", 0.5043, 0.4972, 0.0802], ["Si", 0.7524, 0.7475, 0.079], ["Si", 0.1361, 0.379, 0.0403], ["Si", 0.3825, 0.1193, 0.0392], ["Si", 0.1301, 0.875, 0.0383], ["Si", 0.3848, 0.6339, 0.043], ["Si", 0.6302, 0.3692, 0.04], ["Si", 0.8818, 0.128, 0.0411], ["Si", 0.6271, 0.8773, 0.0404], ["Si", 0.876, 0.6231, 0.0361], ["Si", 0.9956, 0.2685, 0.0017], ["Si", 0.2824, 0.9736, 0.9982], ["Si", 0.0265, 0.7304, 0.9973], ["Si", 0.2471, 0.5305, 0.0033], ["Si", 0.5276, 0.2248, 0.9994], ["Si", 0.7382, 0.0203, 0.0025], ["Si", 0.4908, 0.7669, 0.9992], ["Si", 0.775, 0.4653, 0.9981], ["O", 0.8686, 0.8705, 0.4182], ["La", 0.5588, 0.4115, 0.7462], ["La", 0.7687, 0.7003, 0.9224], ["O", 0.9393, 0.0597, 0.7958], ["O", 0.8889, 0.3684, 0.9871], ["La", 0.9775, 0.5313, 0.812], ["Ca", 0.6164, 0.1673, 0.4913], ["O", 0.1194, 0.975, 0.8752], ["O", 0.5564, 0.6974, 0.9633], ["O", 0.8847, 0.1449, 0.8965], ["Ca", 0.2077, 0.8787, 0.7123], ["Ca", 0.1228, 0.1018, 0.821], ["La", 0.8902, 0.7408, 0.7403], ["O", 0.3016, 0.207, 0.8174], ["O", 0.0217, 0.7507, 0.8021], ["Ca", 0.2156, 0.5214, 0.7361], ["Ca", 0.0336, 0.5807, 0.6339], ["O", 0.6132, 0.1228, 0.4172], ["Ca", 0.2581, 0.3016, 0.9397], ["O", 0.3097, 0.8917, 0.6511], ["La", 0.3753, 0.1123, 0.5774], ["O", 0.7281, 0.0011, 0.5123], ["O", 0.7466, 0.8145, 0.7916], ["O", 0.1086, 0.6168, 0.4207], ["O", 0.5445, 0.5793, 0.7844], ["O", 0.9484, 0.4433, 0.4352], ["O", 0.0039, 0.3995, 0.6022], ["O", 0.6726, 0.3286, 0.8677], ["O", 0.5155, 0.6949, 0.6785], ["O", 0.0027, 0.8859, 0.7074], ["Ca", 0.2212, 0.3806, 0.8458], ["La", 0.3709, 0.144, 0.7516], ["O", 0.1936, 0.2183, 0.4443], ["O", 0.7935, 0.4357, 0.7826], ["O", 0.4127, 0.6382, 0.5785], ["O", 0.8528, 0.63, 0.5006], ["O", 0.6058, 0.6419, 0.8819], ["La", 0.147, 0.3472, 0.559], ["O", 0.6575, 0.4544, 0.6038], ["Ca", 0.4839, 0.7466, 0.4395], ["Ca", 0.9794, 0.2378, 0.4595], ["O", 0.9842, 0.3427, 0.5157], ["O", 0.7144, 0.8768, 0.7071], ["O", 0.7989, 0.9627, 0.9629], ["Ca", 0.1425, 0.938, 0.6054], ["O", 0.6788, 0.4233, 0.6894], ["La", 0.6751, 0.0278, 0.7541], ["O", 0.2928, 0.716, 0.7416], ["O", 0.3683, 0.3707, 0.4179], ["O", 0.4105, 0.1401, 0.5101], ["Ca", 0.1608, 0.6187, 0.9178], ["Ca", 0.2358, 0.3176, 0.6638], ["O", 0.9949, 0.7697, 0.9518], ["Ca", 0.8143, 0.8334, 0.4871], ["La", 0.9193, 0.3614, 0.9043], ["La", 0.5106, 0.4901, 0.9228], ["O", 0.0547, 0.2185, 0.9609], ["O", 0.411, 0.3124, 0.6022], ["Ca", 0.3124, 0.9151, 0.9037], ["O", 0.6926, 0.7318, 0.4407], ["Ca", 0.8151, 0.3803, 0.5668], ["O", 0.7248, 0.4936, 0.9539], ["O", 0.6349, 0.1227, 0.9851], ["Ca", 0.0303, 0.5364, 0.4896], ["La", 0.2623, 0.7146, 0.5425], ["O", 0.6554, 0.3746, 0.5172], ["Ca", 0.5175, 0.7391, 0.7445], ["La", 0.8826, 0.3886, 0.7144], ["La", 0.7314, 0.4907, 0.4685], ["La", 0.5867, 0.8461, 0.8379], ["Ca", 0.8981, 0.8954, 0.8314], ["O", 0.1944, 0.5255, 0.5263], ["O", 0.8158, 0.1988, 0.7392], ["O", 0.9453, 0.9887, 0.6127], ["La", 0.5433, 0.9186, 0.6607], ["O", 0.2784, 0.7297, 0.8779], ["O", 0.0257, 0.0225, 0.4501], ["O", 0.534, 0.095, 0.7018], ["O", 0.6968, 0.8426, 0.6184], ["La", 0.6926, 0.0636, 0.9052], ["O", 0.5556, 0.2311, 0.7832], ["Ca", 0.8643, 0.8548, 0.6569], ["O", 0.5221, 0.5405, 0.444], ["O", 0.3823, 0.8655, 0.9831], ["La", 0.6054, 0.2762, 0.6407], ["O", 0.4881, 0.9987, 0.8833], ["O", 0.1923, 0.0351, 0.7557], ["O", 0.0046, 0.5412, 0.7424], ["O", 0.1189, 0.4239, 0.9051], ["O", 0.4571, 0.9541, 0.4401], ["O", 0.2463, 0.9444, 0.5394], ["O", 0.684, 0.057, 0.8335], ["O", 0.7685, 0.2665, 0.4466], ["La", 0.4914, 0.2041, 0.8489], ["La", 0.0136, 0.0102, 0.9308], ["Ca", 0.9799, 0.1921, 0.6289], ["O", 0.4682, 0.2836, 0.9605], ["La", 0.8144, 0.2277, 0.8131], ["O", 0.2727, 0.7712, 0.4509], ["O", 0.8743, 0.6478, 0.6706], ["O", 0.5563, 0.0732, 0.6088], ["O", 0.0063, 0.3207, 0.8352], ["O", 0.3854, 0.3626, 0.8865], ["Ca", 0.9997, 0.0864, 0.732], ["Ca", 0.6776, 0.5191, 0.8345], ["Ca", 0.682, 0.6079, 0.6483], ["O", 0.1349, 0.625, 0.9894], ["O", 0.3542, 0.3438, 0.7211], ["O", 0.87, 0.5612, 0.8761], ["O", 0.0453, 0.2541, 0.6892], ["O", 0.308, 0.4981, 0.9607], ["O", 0.2296, 0.0264, 0.9567], ["Ca", 0.5055, 0.4561, 0.5624], ["O", 0.7663, 0.8716, 0.8845], ["O", 0.1942, 0.5403, 0.8061], ["La", 0.2328, 0.7451, 0.81], ["O", 0.7825, 0.2152, 0.6064], ["La", 0.7509, 0.0119, 0.5807], ["La", 0.3369, 0.6697, 0.6436], ["La", 0.2723, 0.023, 0.4769], ["O", 0.4875, 0.9214, 0.7795], ["O", 0.1514, 0.7252, 0.5993], ["O", 0.1768, 0.1656, 0.6028], ["O", 0.2036, 0.5202, 0.6658]]}, "definitions": "The barrier for holes is the channel's valence edge less the insulator's, and that for electrons is the insulator's conduction edge less the channel's. By our own rule, the glass's valence edge passes over one filled level for every 20 anions, which in oxides usually puts it 0.2 to 0.7 eV under the highest, and with nitrogen can put it further. Its conduction edge passes over up to as many empty levels that are spread over fewer than ten atoms.", "run_times": ["r²SCAN and HSE06 on the channel's crystal in our DFT code (8 atoms): 26 s on 16 vCPUs (Intel Xeon).", "melt, quench and vibrations of the glass with PET-MAD, 6 runs (99 atoms): 1,906 to 2,664 s each on 4 vCPUs (AMD EPYC).", "r²SCAN relaxation of the glass in our DFT code, 6 runs (99 atoms): 201 to 595 s each on 16 vCPUs (AMD EPYC).", "levels of the glass in our DFT code, once with HSE06 and twice with dielectric-dependent PBE0, 6 runs (99 atoms): 333 to 953 s each on 16 vCPUs (AMD EPYC, Intel Xeon).", "melt and quench of the insulator on the channel with PET-MAD, 10 runs (212 atoms): 420 to 1,772 s each on 16 vCPUs (AMD EPYC, Intel Xeon).", "r²SCAN relaxation of the stack in our DFT code, 10 runs (212 atoms): 165 to 870 s each on 16 vCPUs (AMD EPYC, Intel Xeon)."]}